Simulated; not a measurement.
{"formula": "GaSe2", "space_group": "P-1", "property": "refractive index and optical absorption", "method": {"name": "r²SCAN+rVV10 by independent particles, moved to HSE06's gap, without excitons, local fields, phonons or spin–orbit coupling", "program": "dft", "known_error": "In our tests on 54 crystals with direct gaps over 1.2 eV, it missed the refractive index measured below the gap by 3% on average, while Abbe numbers were about a quarter too high, and absorption near the edge was often only half the measured."}, "notes": ["Local fields would lower the index and the absorption most for light polarised perpendicular to its layers. In our tests on four layered semiconductors, that index less the one within the layers was 0.2 to 0.6 too high, so a large birefringence may be half the real one, and a small one many times too small or of the wrong sign.", "The onsets share the error of HSE06's gap. In our tests on 150 semiconductors to which it gave 1 to 4 eV, HSE06 missed the measured gap by 0.3 eV on average, and was up to about 1 eV too narrow in ionic ones.", "Coordinates of k are in the reciprocal axes of the conventional cell."], "caution": "Some of these results are doubtful; see the notes after them.", "structure": {"cell": {"a": 3.874, "b": 5.963, "c": 7.444, "alpha": 112.6, "beta": 100.64, "gamma": 91.3}, "sites": [["Ga", "2i", 0.1842, 0.3622, 0.3104], ["Se", "2i", 0.0975, 0.3033, 0.9743], ["Se", "2i", 0.2774, 0.7881, 0.5628]], "relaxed_in": "r²SCAN+rVV10", "starting_structure": "a calculated one from the Alexandria database"}, "values": {"refractive_index_at_long_wavelengths": 2.62, "electronic_permittivity": 6.85, "refractive_index_at_589_nm": 2.79, "refractive_index_at_589_nm_by_polarisation": {"at 22° from a": 2.57, "nearly perpendicular to the ab plane": 2.77, "at 20° from b": 3.03}, "birefringence_at_long_wavelengths": 0.319, "birefringence_at_589_nm": 0.464, "abbe_number": null, "onset_of_direct_absorption_at_1_per_μm_eV": 1.58, "onset_above_band_gap_eV": 0.06, "onset_of_direct_absorption_at_10_per_μm_eV": 3.23, "direct_absorption_at_589_nm_per_μm": 5.0, "efficiency_of_an_ideal_solar_cell_0.5_μm_thick_by_direct_absorption_percent": 28.7}, "ground_state": {"method": "r²SCAN+rVV10", "program": "dft", "energy_above_hull_meV_per_atom": 98, "magnetic_order": "none"}, "notes_on_the_results": {"notes": ["Every transition is moved up by 0.67 eV, which makes the least direct gap 1.57 eV, as in HSE06. The band gap in HSE06 is 1.51 eV, and without phonons nothing is absorbed between the two.", "The transition across r²SCAN+rVV10's least direct gap, at a point near k = (0.07, −0.5, 0.11), is weak: its Kane energy 2|p|²/m is 0.29 eV, as a mean over polarisations. The first transition at that point whose mean Kane energy is 1 eV or more lies 2.25 eV higher.", "Some polarisation reaches 1 per μm at 1.57 eV, and at 2.64 eV all of them do, a spread of 1.07 eV. The first polarisation lies at 23° from b and the last perpendicular to the ab plane, 89° apart.", "Up to 9 eV, the mean ε₂, smoothed by 0.1 eV, has peaks of 1.4 at 2.6 eV and 11 at 5.4 eV.", "Light of 589 nm lies above the direct gap, so the index there is the real part of a complex one, which we haven't tested and which can change fast with the wavelength. The mean index rises by 0.0271 from 656 to 486 nm, for an Abbe number of 65.9, which doesn't count, since the crystal absorbs at or near those wavelengths.", "Sunlight (AM1.5G) offers 28.5 mA/cm² above the band gap of 1.51 eV, of which a film 500 nm thick on a mirror, with no reflection at its front, absorbs 25.7 by direct transitions. With only the radiative loss of a perfect absorber with that gap, a film's efficiency would be 28.7%.", "The remaining notes are on the crystal's structure and ground state.", "At its size, the gap in r²SCAN+rVV10 is typically 20 to 40% too narrow, by our tests, and can be under half the real one."]}, "run_times": {"this_property": ["HSE06 single point with band energies (6 atoms, 112 k-points, bands at 6 k-points): 23 s on 16 vCPUs (AMD EPYC).", "r²SCAN+rVV10 single point with independent-particle optics (6 atoms, 240 k-points, 120-point k-mesh for the optics, 74 bands, k·p interpolation between the k-points): 18 s on 16 vCPUs (AMD EPYC).", "r²SCAN+rVV10 single point with independent-particle optics (6 atoms, 240 k-points, 1 k-point for the optics, 10 empty bands): 12 s on 16 vCPUs (AMD EPYC).", "Together these used 14 vCPU-minutes."]}}